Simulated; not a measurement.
{"formula": "Pr2MgIrO6", "space_group": "P2_1/c", "property": "effective masses", "method": {"name": "r²SCAN without spin–orbit coupling or phonons, as the bare bands' conductivity masses, averaged over each edge's carriers at 300 K", "program": "Our DFT code and BoltzTraP2 26.3.1", "known_error": "We have no test on magnets or on bands as narrow as its holes', whose masses depend strongly on the functional, and whose real carriers often hop as small polarons."}, "notes": ["A carrier's mass is the harmonic mean over directions.", "The distance to the next band is the least at one k-point, among the states within 0.1 eV of the edge.", "A density-of-states mass is that of one band with both spins which would hold as many carriers.", "Spin–orbit coupling on its heavy atoms can change the masses markedly.", "Real 4f levels, which are left out, can lie within the gap, and then take the place of a band edge.", "The moments are held in their order, which a real crystal may have lost at 300 K. Another order, even of nearly the same energy, can halve or double a heavy mass.", "Coordinates of k are in the reciprocal axes of the conventional cell.", "The remaining notes are on the crystal's structure and ground state.", "Pr is calculated as trivalent, with its 4f electrons held in the core, so their moment and levels are left out. Its PAW file is pslibrary's, regenerated with an added f projector that was set by agreement with VASP.", "Pr's filled 4f level can really lie above the anions' bands, and narrow the gap greatly.", "r²SCAN can choose the wrong magnetic order, or give one to a crystal that really has none."], "caution": "Some of these results are doubtful; see the notes after them.", "structure": {"cell": {"a": 5.521, "b": 5.704, "c": 9.592, "beta": 125.47}, "sites": [["Pr", "4e", 0.2641, 0.0548, 0.7485], ["Mg", "2a", 0, 0, 0], ["Ir", "2d", 0.5, 0, 0.5], ["O", "4e", 0.1654, 0.0213, 0.2529], ["O", "4e", 0.253, 0.7084, 0.0489], ["O", "4e", 0.3468, 0.2124, 0.0459]], "relaxed_in": "r²SCAN", "starting_structure": "a calculated one from the Materials Project"}, "values": {"electron_mass_mₑ": 2.8, "electron_masses_by_direction_mₑ": {"at 14° from the normal to the ab plane": 1.3, "at 14° from a": 4.8, "along b": 11}, "electron_density_of_states_mass_mₑ": 3.7, "effective_density_of_conduction_states_at_300_K_per_cm3": 1.8e+20, "conduction_bottom_at": "near k = (0.5, 0.24, −1)", "distance_to_the_next_conduction_band_of_its_spin_eV": 0.0, "distance_to_the_conduction_bottom_of_the_other_spin_eV": 2.68, "hole_mass_mₑ": 3.8, "hole_masses_by_direction_mₑ": {"along b": 2.2, "along a": 3.5, "normal to the ab plane": 21}, "hole_density_of_states_mass_mₑ": 3.7, "effective_density_of_valence_states_at_300_K_per_cm3": 1.8e+20, "valence_top_at": "near k = (0.5, 0.46, −1)", "distance_to_the_next_valence_band_of_its_spin_eV": 0.0, "distance_to_the_valence_top_of_the_other_spin_eV": 0.12}, "ground_state": {"method": "r²SCAN", "program": "our DFT code", "energy_above_hull_meV_per_atom": 0, "magnetic_order_without_4f_moments": "ferromagnetic", "kind_of_order_is_decided_in_this_method": false}, "notes_on_the_results": {"notes": ["HSE06 puts the conduction bottom near k = (0.5, 0.4, −1), so the electrons' masses may differ from these.", "HSE06 puts the valence top at zone-boundary point k = (0.5, 0.5, −0.5), so the holes' masses may differ from these.", "The gap of these bands, 0.13 eV, is well under HSE06's, 1.40, but HSE06 can overstate the gaps of such compounds, so either may be the nearer.", "The real crystal may be a metal, without these band edges.", "The remaining notes are on the crystal's structure and ground state.", "The magnetic order is undecided, since the lowest states are too close to rank with confidence.", "The gap depends on the order: in r²SCAN and on the same k-points, another state, with opposed spins and no net moment, has a gap that is 0.17 eV wider.", "Without a U, the gap in r²SCAN of a compound with moments on an open d shell can be several times too narrow.", "The ground state leaves out spin–orbit coupling, which is strong on Ir, and can change or remove the moments, and with them the order and any gap.", "A further run with spin–orbit coupling ended with markedly other moments than the ground state's, which may or may not be the coupling's doing."]}, "run_times": {"this_property": ["Our DFT code, r²SCAN single point with band energies, 6 runs (20 atoms, 160 k-points, spin-polarised): from 14 s (bands at 2 k-points) to 42 s (bands at 255 k-points) on 16 vCPUs (AMD EPYC), summing to 3.2 min.", "BoltzTraP2, band interpolation and Boltzmann transport (20 atoms, 10 bands, 570 irreducible k-points): 10 s on 4 vCPUs (AMD EPYC).", "Together these used 51 vCPU-minutes."]}}